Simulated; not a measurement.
{"formula": "NbS2", "space_group": "P6_3/mmc", "property": "vacancy", "of": {"defect": "Nb vacancy", "charge": 0}, "method": {"name": "r²SCAN+rVV10 supercell, relaxed in a fixed cell", "program": "dft", "known_error": "In 25 pure metals the vacancy's energy was 0.3 eV from the measured one on average and up to 1.1 eV off, and five vacancies other than O's in compounds with a gap were 0.2 to 1.1 eV too low; no alloy or metallic compound was checked, and of magnetic compounds only two oxides, whose O vacancies were 0.3 and 0.9 eV too high."}, "notes": ["Those differ slightly, which adds to the error of any difference between the runs, and can by itself fail a check.", "It is in an antiferromagnetic supercell of 72 atoms that repeats every 10.0 Å.", "In the compound the chemical potential of Nb is at most its element's, and wherever it is lower, the vacancy costs less by as much.", "Only the neutral defect was calculated, though in a crystal with a gap a charged one may cost less.", "The remaining notes are on the crystal's structure and ground state.", "r²SCAN+rVV10 can choose the wrong magnetic order, or give one to a crystal that really has none."], "caution": "The crystal's structure or ground state is in some doubt; see the notes after the results.", "structure": {"cell": {"a": 3.34, "c": 12.14}, "sites": [["Nb", "2b", 0, 0, 0.25], ["S", "4f", "1/3", "2/3", 0.1216]], "relaxed_in": "r²SCAN+rVV10", "starting_structure": "a calculated one from the Materials Project"}, "values": {"formation_energy_with_its_atom_put_in_its_element_eV": 6.0, "the_same_with_no_atom_moved_eV": 6.8, "element_as": "bcc Nb (space group Im-3m)", "change_of_net_moment_muB": null}, "ground_state": {"method": "r²SCAN+rVV10", "program": "dft", "energy_above_hull_meV_per_atom": 0, "magnetic_order": "antiferromagnetic"}, "notes_on_the_results": {"notes": ["A magnetic order or a slight distortion makes its Nb atoms unlike, and this is the cheapest that was calculated.", "Relaxing moves the nearest atoms: 6 S by between 0.41 Å inwards and 0.01 Å outwards. The distances that shorten by 0.4 Å or more, to under 3.6 Å, are 2 S–S from 3.12 to 2.11 Å.", "It has a net moment of 1.43 μB. This cell's electrons don't divide between the spins in whole numbers, as a lone defect's would, so its moment is unsure. The crystal's gap in r²SCAN+rVV10 is 0.15 eV, and the vacancy leaves 1.0 electrons in it, about 0.1 eV above the valence band, and 0.5 empty states in it, about 0.1 eV above the valence band. In so small a cell, the vacancy's energy can lie 0.5 eV from a lone one's.", "A learned potential (PET-OMat) gave DFT its first guesses. It also pushed the atoms around this vacancy to look for other minima, and the lowest that it reached in that way led DFT to a higher form. 12 further starting structures for DFT had a new bond or two between the vacancy's anions. One of those gave the lowest form. Also relaxed: another Nb from a pushed guess, 0.02 eV higher (its largest move is S's 0.52 Å, its shortest new contact is S–S at 2.12 Å and its highest filled level lies about 0.1 eV above the valence band); another Nb from a starting structure with bonded anions, 0.23 eV higher (its largest move is S's 0.56 Å, its shortest new contact is S–S at 2.11 Å and its highest filled level lies about 0.1 eV above the valence band); Nb from a pushed guess, 0.28 eV higher (its largest move is S's 0.53 Å and its shortest new contact is S–S at 2.11 Å); another Nb from a starting structure with bonded anions, 0.28 eV higher; Nb from a starting structure with bonded anions, 0.30 eV higher; another Nb from a starting structure with bonded anions, 0.60 eV higher; Nb from a starting structure with bonded anions, 0.61 eV higher; Nb from its first guess, 0.63 eV higher; another Nb from its first guess, 0.67 eV higher.", "The remaining notes are on the crystal's structure and ground state.", "In its magnetic order, a distortion shifts atoms by up to 0.02 Å, which is averaged out in the structure that is given.", "Calculated moments can open a gap as narrow as this crystal's in one that is really a metal, as r²SCAN's do in TaSe₂, though a real gap may also be wider."]}, "run_times": {"this_property": ["The learned potential PET-OMat, relaxations of a supercell with a vacancy (71 atoms, 2 defect positions): 35 s on 16 vCPUs (Intel Xeon).", "r²SCAN+rVV10 relaxation in a fixed cell, 17 runs (8 k-points, spin-polarised): from 79 s (71 atoms, 6 steps) to 5.2 min (71 atoms, 12 steps) on 16 vCPUs (AMD EPYC), summing to 41 min.", "r²SCAN+rVV10 single point, 32 runs (spin-polarised): from 10 s (24 atoms, 24 k-points) to 3.1 min (71 atoms, 36 k-points) on 16 vCPUs (AMD EPYC), summing to 32 min.", "r²SCAN+rVV10 single point, 2 runs (71 atoms, spin-polarised): 3.4 min (8 k-points) and 9.2 min (36 k-points) on 16 vCPUs (AMD EPYC).", "r²SCAN+rVV10 relaxation in a fixed cell (71 atoms, 8 k-points, spin-polarised, 13 steps): 37 min on 16 vCPUs (AMD EPYC).", "Together these used 33 vCPU-hours.", "Its runs, timed or not, include those on the perfect crystal, but not any shared ones behind its element's energy."]}}